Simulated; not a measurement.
{"formula": "SmPd2Al3", "space_group": "P6/mmm", "property": "relaxed structure and ground state", "method": {"name": "r²SCAN0", "program": "our DFT code", "in_general": "The crystal is relaxed with density functional theory in our DFT code, a plane-wave PAW code, using r²SCAN0, a hybrid of r²SCAN with a quarter of exact exchange, with spin. DFT starts from a learned potential's guess (PET-MAD or PET-OMat) where that lies near the starting structure, and from the starting structure too where the guess goes far. A few collinear magnetic orders are tried wherever a moment survives, and the relaxation keeps the starting symmetry unless such an order lowers it. All this is at 0 K, for perfectly ordered crystals, without zero-point energy, spin–orbit coupling, a Hubbard U or long-range dispersion forces. Here r²SCAN relaxes each crystal first and searches its magnetic orders. r²SCAN0 then relaxes it again on a coarser k-mesh, and its energy is corrected to the usual mesh by the change that r²SCAN shows between the two. In HSE06, where we tested it, that leaves an error of about 2 meV per atom in an insulator, and up to 20 in a metal. Where both functionals give a crystal no moments and a gap of over 0.15 eV, and r²SCAN shows that the coarser mesh displaces its structure, that is corrected in the same way.", "caveats": ["Holding 4f in the core can leave false steps in formation energy against La and Lu, which keep it in the valence. We haven't measured them in r²SCAN0. A frozen 4f shell overstates the lanthanides' contraction. In our r²SCAN tests against measured cells, insulators' volumes were typically 2% too large with Pr or Nd and 1 to 2% too small with Dy to Tm, against 0.5% too large with Y, La or Lu.", "Our PAW files hold the 4f electrons of Sm in the core, as those of a trivalent ion, so its 4f moments and levels are left out unless a method treats that shell by name."]}, "notes": ["Sm is calculated as trivalent, with its 4f electrons held in the core, so their moment and levels are left out. Its PAW file is pslibrary's, regenerated by Quantum ESPRESSO 7.5's atomic code with an added f projector that was set by agreement with VASP.", "Holding 4f in the core can leave false steps in formation energy against La and Lu, which keep it in the valence. We haven't measured them in r²SCAN0. A frozen 4f shell overstates the lanthanides' contraction. In our r²SCAN tests against measured cells, insulators' volumes were typically 2% too large with Pr or Nd and 1 to 2% too small with Dy to Tm, against 0.5% too large with Y, La or Lu.", "r²SCAN0 began from r²SCAN's result, and ran on a coarser k-mesh. Its energy is corrected to the usual mesh by the change that r²SCAN shows between the two, which in a metal leaves it uncertain by 5 to 20 meV per atom."], "structure": {"cell": {"a": 5.414, "c": 4.17}, "sites": [["Sm", "1a", 0, 0, 0], ["Pd", "2c", "1/3", "2/3", 0], ["Al", "3g", 0.5, 0, 0.5]], "relaxed_in": "r²SCAN0", "starting_structure": "a measured one from the Crystallography Open Database", "before_relaxation": {"space_group": "P6/mmm", "cell": {"a": 5.413, "c": 4.2}, "sites": [["Sm", "1a", 0, 0, 0], ["Pd", "2c", "1/3", "2/3", 0], ["Al", "3g", 0.5, 0, 0.5]]}}, "values": {"volume_Å3_per_atom": 17.64, "density_g_per_cm3": 6.97, "band_gap_eV": 0.0, "magnetic_order_without_4f_moments": "none"}, "measured": ["Measured at an unlisted temperature: a = 5.413 Å and c = 4.200 Å (Physik (Berlin) 186, 661, 1993; COD 1522065). The relaxed volume is 0.7% smaller."], "notes_on_the_results": {"notes": ["Relaxed SmPd₂Al₃: space group P6/mmm, 6 atoms in the primitive cell, 17.64 Å³ per atom, 6.97 g/cm³", "Neighbours: Sm has 6 Pd at 3.13 Å and 12 Al at 3.42 Å. Pd has 6 Al at 2.61 Å, 3 Sm at 3.13 Å and 3 Pd at 3.13 Å. Al has 4 Pd at 2.61 Å, 4 Al at 2.71 Å and 4 Sm at 3.42 Å [icosahedron].", "Formation energy: −1.053 eV per atom, from rhombohedral Sm (space group R-3m), fcc Pd (space group Fm-3m, ferromagnetic in the lowest state that our search found in r²SCAN0, unlike the real metal) and fcc Al (space group Fm-3m).", "Magnetism: no moments. Sm's 4f moment is left out, since its 4f electrons are held in the core. No lower state with moments came from a search in r²SCAN, or from a start with high spins in r²SCAN0.", "r²SCAN had relaxed the crystal to 17.79 Å³ per atom.", "Band gap (r²SCAN0): none, so it is a metal."]}, "run_times": {"this_calculation": ["The learned potential PET-OMat, first guess at the structure, which DFT may not use (6 atoms): 8 s on 4 vCPUs (AMD EPYC).", "Our DFT code, r²SCAN single point, 7 runs (6 atoms): from 6 s (441 k-points, spin-polarised, light settings) to 11 s (972 k-points) on 4 vCPUs (AMD EPYC), summing to 55 s.", "Our DFT code, r²SCAN relaxation (6 atoms, 441 k-points, 6 steps): 14 s on 4 vCPUs (Intel Xeon).", "Our DFT code, r²SCAN relaxation (6 atoms, 972 k-points, 4 steps): 6 s on 16 vCPUs (AMD EPYC).", "Our DFT code, r²SCAN0 single point, 3 runs (6 atoms, 150 k-points): from 24 s to 89 s (spin-polarised) on 16 vCPUs, summing to 2.8 min.", "Our DFT code, r²SCAN0 relaxation (6 atoms, 150 k-points, 4 steps): 1.7 min on 16 vCPUs (Intel Xeon).", "Together these used 79 vCPU-minutes."]}}